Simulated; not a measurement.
{"formula": "LaAuIn", "space_group": "P-62m", "property": "surface energy and work function", "of": {"face": "(1 1 -2 1)", "terminations": ["AuIn, with La at 0.51 Å beneath it as cut", "2 Au, with 2 La at 0.25 Å beneath it as cut"]}, "method": {"name": "r²SCAN on a slab", "program": "dft", "known_error": "In our r²SCAN tests, work functions were 0.2 eV too low on average and up to 0.7 (37 faces of 16 crystals), and five elements' mean surface energies within 21% of measurement; compounds' are untested."}, "notes": ["The surface stress is rough: in our test on one face of a metal, it went from 0.8 to 1.9 N/m with the mesh and the thickness.", "The cut breaks 11.4 La–In (3.43 to 3.55 Å), 8.9 La–Au (3.19 to 3.25 Å), 6.3 Au–In (2.89 to 3.02 Å) and 2.5 In–In (3.33 Å) bonds per nm², for the two new faces together.", "The slab's two sides differ, so its energy and stress are their means, and any pair of numbers is in the order of the terminations.", "The slab is bare and stoichiometric. A learned potential (PET-OMat) chose its cut and starting positions, from which r²SCAN relaxed it, with its middle held. A reconstruction may have been missed, and no other thickness was tried.", "The values leave out spin–orbit coupling."], "caution": "The crystal's structure or ground state is in some doubt; see the notes after the results.", "structure": {"cell": {"a": 7.835, "c": 4.305}, "sites": [["La", "3f", 0.4143, 0, 0], ["Au", "1a", 0, 0, 0], ["Au", "2d", "1/3", "2/3", 0.5], ["In", "3g", 0.7546, 0, 0.5]], "relaxed_in": "r²SCAN", "starting_structure": "a measured one from the Crystallography Open Database", "slab": {"atoms": 36, "thickness_A": 11.6, "surface_cell": {"a": 8.94, "b": 8.94, "gamma": 98.8}}}, "values": {"mean_surface_energy_J_per_m2": 0.94, "work_function_eV": [3.79, 3.2], "mean_tensile_surface_stress_averaged_over_directions_N_per_m": 1.2, "outer_atoms_move_out_from_slab_middle_A": [{"Au": -0.15, "In": -0.06}, {"Au": -0.23}]}, "ground_state": {"method": "r²SCAN", "program": "dft", "energy_above_hull_meV_per_atom": 0, "magnetic_order": "none"}, "notes_on_the_results": {"notes": ["Another cut of this face gives 1.0 J/m², as the mean of its two sides.", "The remaining notes are on the crystal's structure and ground state.", "Learned potentials relaxed some other structures of this formula and put them higher, and DFT didn't calculate them, so one may still be lower."]}, "run_times": {"this_property": ["The learned potential PET-OMat, first guess at the structure, which DFT may not use (9 atoms): 14 s on 4 vCPUs (AMD EPYC).", "The learned potential PET-OMat, screening and relaxations of candidate slabs, 3 runs (at most 112 atoms): from 24 s (1 face) to 1.9 min (11 faces) on 16 vCPUs (AMD EPYC), summing to 3.0 min.", "r²SCAN relaxation in a fixed cell, 4 runs (cell with vacuum): from 37 s (27 atoms, 25 k-points, 4 steps) to 8.7 min (72 atoms, 15 k-points, 6 steps) on 16 vCPUs (AMD EPYC), summing to 12 min.", "r²SCAN single point, 5 runs: from 33 s (27 atoms, 49 k-points, cell with vacuum) to 8.7 min (72 atoms, 28 k-points, cell with vacuum) on 16 vCPUs (AMD EPYC), summing to 14 min.", "r²SCAN single point, 3 runs (9 atoms): from 47 s (784 k-points) to 2.2 min (1,127 k-points) on 4 vCPUs (AMD EPYC), summing to 5.2 min.", "Together these used 8.1 vCPU-hours.", "These runs were for 4 cuts of its faces together."]}}